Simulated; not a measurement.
{"formula": "Sc3Au2Zn9", "space_group": "Immm", "property": "relaxed structure and formation energy", "method": {"name": "r²SCAN", "program": "dft", "known_error": "On alloys and other crystals with few anions or none in our tests, it missed measured formation enthalpies by 0.05 eV per atom and volumes by 1.5% on average. Its competing phases and elements may have used any of our builds. Put on one zero, their energies agreed within 0.13 meV per atom in nine of ten, but about one magnetic run in fifty ended in another state."}, "notes": ["DFT took every step of the relaxation. No distortion of lower symmetry was looked for, except any that an order of spins or orbitals brings, so the crystal may be unstable against one.", "The values with spin–orbit coupling rest on a further run, with no atom moved. All the others leave it out.", "The hull is built from a list of measured and predicted phases of these elements, in the same method. Most of those were relaxed by a learned potential and then loosely by DFT, which in a few left the potential's cell as it was.", "In our tests the cohesive energies of 22 transition metals missed by 0.4 eV per atom on average, and a compound carries its elements' errors in proportion.", "The states at the Fermi level are averaged over about 0.1 eV.", "A label such as Sc1 counts that element's sites, in the structure's order.", "The formation energy is relative to hcp Sc (ferromagnetic in r²SCAN, unlike the real metal; the moments lower that metal by about 40 meV per Sc atom), fcc Au and hcp Zn.", "Our list of phases has no other structure of this formula, so none was compared."], "caution": "Some of these results are doubtful; see the notes after them.", "values": {"formation_energy_eV_per_atom": -0.371, "energy_above_hull_meV_per_atom": 50, "cohesive_energy_eV_per_atom": 2.67, "band_gap_eV": 0.0, "states_at_fermi_level_per_eV_per_atom": 0.49, "unenhanced_sommerfeld_coefficient_mJ_per_K2_per_mol_of_atoms": 1.15, "density_g_per_cm3": 7.98, "volume_Å3_per_atom": 16.6, "magnetic_order": "none", "formation_energy_with_spin_orbit_eV_per_atom": -0.379, "band_gap_with_spin_orbit_eV": 0.0, "states_at_fermi_level_with_spin_orbit_per_eV_per_atom": 0.49, "dimensions_of_bonding": 3, "is_polar": false, "nearest_neighbours_Å": {"Zn–Zn": 2.41, "Au–Zn": 2.61, "Sc–Au": 2.92, "Sc–Zn": 2.92}, "neighbours": {"Sc1": "12 Zn (8 at 2.97 and 4 at 3.09 Å) and 2 Sc at 3.33 Å", "Sc2": "2 Au at 2.92 Å, 12 Zn at 2.92 to 3.24 Å and 1 Sc at 3.33 Å", "Au": "8 Zn (2 at 2.61, 2 at 2.63 and 4 at 2.77 Å), 2 Sc at 2.92 Å and 1 Au at 3.14 Å", "Zn1": "4 Au at 2.63 Å, 4 Zn at 2.75 Å and 4 Sc at 3.24 Å", "Zn2": "4 Zn (2 at 2.52, 1 at 2.58 and 1 at 2.75 Å), 2 Au at 2.77 Å and 4 Sc (1 at 3.06, 1 at 3.09 and 2 at 3.12 Å)", "Zn3": "4 Zn (1 at 2.41, 2 at 2.52 and 1 at 2.58 Å), 1 Au at 2.61 Å and 4 Sc (2 at 2.92 and 2 at 2.97 Å)"}, "lowest_mixture_of_other_formulas": [{"formula": "ScAuZn", "space_group": "P-62m", "share_of_atoms": 0.429, "formation_energy_eV_per_atom": -0.669, "structure_is_from": "OQMD"}, {"formula": "Sc2Zn17", "space_group": "R-3m", "share_of_atoms": 0.319, "formation_energy_eV_per_atom": -0.212, "structure_is_by_analogy": true}, {"formula": "Sc3Zn17", "space_group": "Im-3", "share_of_atoms": 0.252, "formation_energy_eV_per_atom": -0.263, "structure_is_from": "the Materials Project"}], "energy_above_that_mixture_meV_per_atom": 50, "lower_form_from_a_second_start": {"space_group": "Immm", "cell": {"a": 4.24, "b": 8.571, "c": 12.676}, "sites": [["Sc", "2a", 0, 0, 0], ["Sc", "4i", 0, 0, 0.2992], ["Au", "4h", 0, 0.194, 0.5], ["Zn", "2d", 0.5, 0, 0.5], ["Zn", "8l", 0, 0.2783, 0.1356], ["Zn", "8l", 0, 0.3608, 0.3287]]}}, "structure": {"cell": {"a": 4.22, "b": 9.506, "c": 11.583}, "sites": [["Sc", "2a", 0, 0, 0], ["Sc", "4i", 0, 0, 0.2876], ["Au", "4h", 0, 0.165, 0.5], ["Zn", "2d", 0.5, 0, 0.5], ["Zn", "8l", 0, 0.2723, 0.1461], ["Zn", "8l", 0, 0.373, 0.3528]], "relaxed_in": "r²SCAN", "before_relaxation": {"source": "a calculated one from the Alexandria database", "space_group": "Immm", "cell": {"a": 4.259, "b": 9.79, "c": 11.51}, "sites": [["Sc", "2a", 0, 0, 0], ["Sc", "4i", 0, 0, 0.2882], ["Au", "4h", 0, 0.1644, 0.5], ["Zn", "2d", 0.5, 0, 0.5], ["Zn", "8l", 0, 0.2712, 0.1477], ["Zn", "8l", 0, 0.3754, 0.3559]]}}, "notes_on_the_results": {"notes": ["Started from a learned potential's guess instead, DFT relaxes the crystal into another form, with space group Immm and 16.45 Å³ per atom, which is 10 meV per atom lower, and which the energy above the hull doesn't count.", "Neighbours in that form: Sc1 has 12 Zn (4 at 2.94 and 8 at 3.26 Å) and 4 Au at 3.37 Å. Sc2 has 14 Zn at 2.92 to 3.31 Å and 2 Au at 3.04 Å. Au has 8 Zn (2 at 2.60, 2 at 2.69 and 4 at 2.74 Å), 4 Sc (2 at 3.04 and 2 at 3.37 Å) and 1 Au at 3.33 Å. Zn1 has 4 Zn at 2.56 Å, 4 Au at 2.69 Å and 4 Sc at 3.31 Å. Zn2 has 4 Zn (2 at 2.47, 1 at 2.55 and 1 at 2.56 Å), 2 Au at 2.74 Å and 4 Sc (1 at 2.94, 2 at 2.96 and 1 at 3.16 Å). Zn3 has 4 Zn (1 at 2.39, 2 at 2.47 and 1 at 2.55 Å), 1 Au at 2.60 Å and 5 Sc (2 at 2.92, 1 at 3.11 and 2 at 3.26 Å). The shortest Sc–Sc distance is 3.79 Å.", "The other values and the later notes are of the crystal, and not of that form.", "No lower state came from starting with parallel or opposed spins."]}, "run_times": {"relaxation_and_ground_state": ["The learned potential PET-MAD, first guess at the structure, which DFT may not use (14 atoms): 10 s on 4 vCPUs (AMD EPYC).", "r²SCAN single point, 17 runs (14 atoms): from 16 s (160 k-points, light settings) to 78 s (135 k-points, spin-polarised, light settings) on 4 vCPUs (Intel Xeon), summing to 10 min.", "r²SCAN single point, 8 runs: from 16 s (14 atoms, 432 k-points) to 59 s (28 atoms, 72 k-points, spin-polarised, light settings) on 16 vCPUs (Intel Xeon), summing to 4.3 min.", "r²SCAN relaxation, 4 runs (14 atoms): from 10 s (81 k-points, 4 steps) to 37 s (400 k-points, 5 steps) on 16 vCPUs (Intel Xeon), summing to 92 s.", "r²SCAN single point with band energies (14 atoms, 192 k-points, bands at 166 k-points): 35 s on 16 vCPUs (Intel Xeon).", "r²SCAN single point with density of states (14 atoms, 81 k-points, 648-point k-mesh for the density of states): 16 s on 16 vCPUs (Intel Xeon).", "r²SCAN+SOC single point with density of states (14 atoms, 81 k-points, 648-point k-mesh for the density of states): 1.7 min on 16 vCPUs (Intel Xeon).", "Together these used 2.9 vCPU-hours."]}}